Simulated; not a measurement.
{"material": "amorphous Tm₂Zr₂O₇ on 4H-SiC", "family": "amorphous insulators on GaN and silicon carbide", "design": {"channel": "4H-SiC", "host": "Zr", "guest": "Tm", "share": 0.5, "nitrogen": 0}, "what": "one periodic stack of amorphous Tm₂Zr₂O₇ and 4H-SiC(0001), with two interfaces", "formula": "Tm16Zr16C120H24O68Si120", "method": "Quenched from the melt with the learned potential PET-MAD, and partly relaxed in r²SCAN (our DFT code) with the channel's inner planes held. The barriers use this stack's line-up, HSE06 edges for the channel, and dielectric-dependent PBE0 edges for the vibrating glass. The channel is two mirrored halves, whose backs are capped with hydrogen and face each other across a gap.", "check_against_measurements": {"summary": "Barriers for holes were compared with 18 photoemission values from three groups, mostly of simple oxides on GaN. A change of insulator within one group's values was 0.63 eV off, against 1.03 eV for predicting no change, but among the metal oxides alone it was hardly better than predicting no change. Barriers for electrons failed the same check (1.6 eV off, no better than no change), and oxynitrides, the interface's own dipole and the other properties are unchecked.", "properties": {"barrier for holes": {"bar": "missed, with an error in a change of 0.63 eV, where 0.5 was allowed and predicting no change gives 1.03", "least_change_taken_as_resolved": "0.65 eV"}}, "failed": {"barrier for electrons": "an error in a change of 1.63 eV, against a bar of 0.50 and 1.60 for predicting no change"}}, "known_limit": "Against 12 measured cases on GaN and SiC, ten of this method's conduction edges were within about 0.8 eV, as often high as low. MgO's was about 3 eV too low, and that of an oxide of Al and Ti 1.5 eV too high. So a change in the barrier for electrons between insulators was no better than predicting none. Where our DFT code holds a lanthanide's 4f shell in the core, it uses pslibrary's PAW files with an added f projector. That projector was set by agreement with VASP, so a repeat in VASP isn't wholly independent.", "caveats": ["The learned potential treated Tm as Lu. DFT has Tm with its 4f shell in the core, so the edges leave out any 4f levels.", "By our own rule, a cell is partly crystallised if its cations' strongest Bragg peak is over half a perfect crystal's. Glassy ones have 0.15 to 0.4 of it, and some lie between.", "The hybrid's gaps of these glasses can miss those of real films by about 2 eV either way. Silica's is 9.9 eV against a measured 8.9 (Afanas'ev and Stesmans, 2000), and MgO's barriers on GaN are 2.3 eV for holes and 0.1 for electrons, against a measured 1.2 and 2.8 (Supardan and colleagues, 2019)."], "quench_ps": 13.8, "partly_crystallised": false, "strongest_bragg_peak_of_the_cations": 0.496, "barriers_ev": {"electrons": 0.439, "holes": 2.26}, "r2scan_gap_at_one_k_point_ev": 2.063, "largest_force_left_ev_angstrom": 0.045, "structure_from_learned_potential": {"lattice_angstrom": [[9.228, 5.328, 0.0], [-9.228, 5.328, 0.0], [0.0, 0.0, 44.24]], "sites_fractional": [["Si", 0.998, 0.5019, 0.6198], ["Si", 0.1634, 0.834, 0.6193], ["Si", 0.9974, 0.0023, 0.6189], ["Si", 0.1639, 0.3332, 0.6206], ["Si", 0.329, 0.667, 0.6199], ["Si", 0.3322, 0.1703, 0.6203], ["Si", 0.4979, 0.5026, 0.6192], ["Si", 0.6617, 0.8328, 0.6194], ["Si", 0.4962, 0.0002, 0.6196], ["Si", 0.6615, 0.3348, 0.6203], ["Si", 0.8309, 0.6658, 0.6186], ["Si", 0.8292, 0.168, 0.6202], ["C", 0.1643, 0.667, 0.6051], ["C", 0.331, 0.0021, 0.6059], ["C", 0.1646, 0.1674, 0.6055], ["C", 0.3301, 0.5008, 0.6058], ["C", 0.4962, 0.8328, 0.6055], ["C", 0.498, 0.3361, 0.6051], ["C", 0.6646, 0.6683, 0.6051], ["C", 0.8291, 0.001, 0.6056], ["C", 0.6637, 0.1684, 0.6059], ["C", 0.8305, 0.499, 0.6054], ["C", 0.9972, 0.8349, 0.6051], ["C", 0.9969, 0.3336, 0.6061], ["Si", 0.1663, 0.6665, 0.5626], ["Si", 0.333, 0.0005, 0.5629], ["Si", 0.1665, 0.1668, 0.5628], ["Si", 0.3325, 0.5, 0.5629], ["Si", 0.4992, 0.833, 0.5627], ["Si", 0.4998, 0.3338, 0.5627], ["Si", 0.6662, 0.667, 0.5625], ["Si", 0.8324, 0.0002, 0.5627], ["Si", 0.6663, 0.1672, 0.5629], ["Si", 0.8328, 0.4995, 0.5627], ["Si", 0.9997, 0.8338, 0.5625], ["Si", 0.9994, 0.3333, 0.563], ["C", 0.1667, 0.5, 0.5484], ["C", 0.3333, 0.8333, 0.5484], ["C", 0.1667, 1.0, 0.5484], ["C", 0.3333, 0.3333, 0.5484], ["C", 0.5, 0.6667, 0.5484], ["C", 0.5, 0.1667, 0.5484], ["C", 0.6667, 0.5, 0.5484], ["C", 0.8333, 0.8333, 0.5484], ["C", 0.6667, 1.0, 0.5484], ["C", 0.8333, 0.3333, 0.5484], ["C", 0.0, 0.6667, 0.5484], ["C", 0.0, 0.1667, 0.5484], ["Si", 0.1667, 0.5, 0.5056], ["Si", 0.3333, 0.8333, 0.5056], ["Si", 0.1667, 1.0, 0.5056], ["Si", 0.3333, 0.3333, 0.5056], ["Si", 0.5, 0.6667, 0.5056], ["Si", 0.5, 0.1667, 0.5056], ["Si", 0.6667, 0.5, 0.5056], ["Si", 0.8333, 0.8333, 0.5056], ["Si", 0.6667, 1.0, 0.5056], ["Si", 0.8333, 0.3333, 0.5056], ["Si", 0.0, 0.6667, 0.5056], ["Si", 0.0, 0.1667, 0.5056], ["C", 0.1667, 0.6667, 0.4914], ["C", 0.3333, 0.0, 0.4914], ["C", 0.1667, 0.1667, 0.4914], ["C", 0.3333, 0.5, 0.4914], ["C", 0.5, 0.8333, 0.4914], ["C", 0.5, 0.3333, 0.4914], ["C", 0.6667, 0.6667, 0.4914], ["C", 0.8333, 0.0, 0.4914], ["C", 0.6667, 0.1667, 0.4914], ["C", 0.8333, 0.5, 0.4914], ["C", 0.0, 0.8333, 0.4914], ["C", 0.0, 0.3333, 0.4914], ["Si", 0.1667, 0.6667, 0.4487], ["Si", 0.3333, 0.0, 0.4487], ["Si", 0.1667, 0.1667, 0.4487], ["Si", 0.3333, 0.5, 0.4487], ["Si", 0.5, 0.8333, 0.4487], ["Si", 0.5, 0.3333, 0.4487], ["Si", 0.6667, 0.6667, 0.4487], ["Si", 0.8333, 0.0, 0.4487], ["Si", 0.6667, 0.1667, 0.4487], ["Si", 0.8333, 0.5, 0.4487], ["Si", 0.0, 0.8333, 0.4487], ["Si", 0.0, 0.3333, 0.4487], ["C", 1.0, 0.5, 0.4346], ["C", 0.1667, 0.8333, 0.4346], ["C", 0.0, 0.0, 0.4346], ["C", 0.1667, 0.3333, 0.4346], ["C", 0.3333, 0.6667, 0.4346], ["C", 0.3333, 0.1667, 0.4346], ["C", 0.5, 0.5, 0.4346], ["C", 0.6667, 0.8333, 0.4346], ["C", 0.5, 1.0, 0.4346], ["C", 0.6667, 0.3333, 0.4346], ["C", 0.8333, 0.6667, 0.4346], ["C", 0.8333, 0.1667, 0.4346], ["Si", 1.0, 0.5, 0.3918], ["Si", 0.1667, 0.8333, 0.3918], ["Si", 0.0, 0.0, 0.3918], ["Si", 0.1667, 0.3333, 0.3918], ["Si", 0.3333, 0.6667, 0.3918], ["Si", 0.3333, 0.1667, 0.3918], ["Si", 0.5, 0.5, 0.3918], ["Si", 0.6667, 0.8333, 0.3918], ["Si", 0.5, 1.0, 0.3918], ["Si", 0.6667, 0.3333, 0.3918], ["Si", 0.8333, 0.6667, 0.3918], ["Si", 0.8333, 0.1667, 0.3918], ["C", 0.1667, 0.6667, 0.3775], ["C", 0.3333, 0.0, 0.3775], ["C", 0.1667, 0.1667, 0.3775], ["C", 0.3333, 0.5, 0.3775], ["C", 0.5, 0.8333, 0.3775], ["C", 0.5, 0.3333, 0.3775], ["C", 0.6667, 0.6667, 0.3775], ["C", 0.8333, 0.0, 0.3775], ["C", 0.6667, 0.1667, 0.3775], ["C", 0.8333, 0.5, 0.3775], ["C", 0.0, 0.8333, 0.3775], ["C", 0.0, 0.3333, 0.3775], ["H", 0.1667, 0.6667, 0.3533], ["H", 0.3333, 0.0, 0.3533], ["H", 0.1667, 0.1667, 0.3533], ["H", 0.3333, 0.5, 0.3533], ["H", 0.5, 0.8333, 0.3533], ["H", 0.5, 0.3333, 0.3533], ["H", 0.6667, 0.6667, 0.3533], ["H", 0.8333, 0.0, 0.3533], ["H", 0.6667, 0.1667, 0.3533], ["H", 0.8333, 0.5, 0.3533], ["H", 0.0, 0.8333, 0.3533], ["H", 0.0, 0.3333, 0.3533], ["Si", 0.0012, 0.5053, 0.0003], ["Si", 0.1665, 0.8354, 0.9997], ["Si", 0.9967, 0.0002, 0.0003], ["Si", 0.1726, 0.3443, 0.0006], ["Si", 0.3305, 0.6755, 0.0002], ["Si", 0.331, 0.1709, 0.0003], ["Si", 0.5042, 0.5014, 0.0013], ["Si", 0.6592, 0.8289, 1.0], ["Si", 0.5043, 0.007, 0.9985], ["Si", 0.6692, 0.3354, 0.0002], ["Si", 0.8292, 0.6642, 0.9983], ["Si", 0.8395, 0.1714, 0.0003], ["C", 0.1655, 0.6711, 0.0152], ["C", 0.3345, 0.0038, 0.0131], ["C", 0.1638, 0.1703, 0.0138], ["C", 0.3385, 0.5086, 0.0139], ["C", 0.4986, 0.8388, 0.0139], ["C", 0.5003, 0.3334, 0.0144], ["C", 0.6673, 0.6674, 0.0148], ["C", 0.8303, 0.9986, 0.0138], ["C", 0.67, 0.1695, 0.0138], ["C", 0.833, 0.5021, 0.0141], ["C", 0.998, 0.8335, 0.0129], ["C", 0.0044, 0.3392, 0.0143], ["Si", 0.1665, 0.6676, 0.0572], ["Si", 0.3339, 0.0005, 0.0564], ["Si", 0.1658, 0.1672, 0.0569], ["Si", 0.3343, 0.5018, 0.0569], ["Si", 0.4997, 0.8346, 0.0567], ["Si", 0.5003, 0.3332, 0.0571], ["Si", 0.6671, 0.6668, 0.0571], ["Si", 0.8326, 0.9994, 0.0567], ["Si", 0.667, 0.1669, 0.0567], ["Si", 0.8332, 0.5006, 0.0568], ["Si", 0.9992, 0.8328, 0.0564], ["Si", 0.0008, 0.3344, 0.057], ["C", 0.1667, 0.5, 0.071], ["C", 0.3333, 0.8333, 0.071], ["C", 0.1667, 1.0, 0.071], ["C", 0.3333, 0.3333, 0.071], ["C", 0.5, 0.6667, 0.071], ["C", 0.5, 0.1667, 0.071], ["C", 0.6667, 0.5, 0.071], ["C", 0.8333, 0.8333, 0.071], ["C", 0.6667, 1.0, 0.071], ["C", 0.8333, 0.3333, 0.071], ["C", 0.0, 0.6667, 0.071], ["C", 0.0, 0.1667, 0.071], ["Si", 0.1667, 0.5, 0.1138], ["Si", 0.3333, 0.8333, 0.1138], ["Si", 0.1667, 1.0, 0.1138], ["Si", 0.3333, 0.3333, 0.1138], ["Si", 0.5, 0.6667, 0.1138], ["Si", 0.5, 0.1667, 0.1138], ["Si", 0.6667, 0.5, 0.1138], ["Si", 0.8333, 0.8333, 0.1138], ["Si", 0.6667, 1.0, 0.1138], ["Si", 0.8333, 0.3333, 0.1138], ["Si", 0.0, 0.6667, 0.1138], ["Si", 0.0, 0.1667, 0.1138], ["C", 0.1667, 0.6667, 0.1281], ["C", 0.3333, 0.0, 0.1281], ["C", 0.1667, 0.1667, 0.1281], ["C", 0.3333, 0.5, 0.1281], ["C", 0.5, 0.8333, 0.1281], ["C", 0.5, 0.3333, 0.1281], ["C", 0.6667, 0.6667, 0.1281], ["C", 0.8333, 0.0, 0.1281], ["C", 0.6667, 0.1667, 0.1281], ["C", 0.8333, 0.5, 0.1281], ["C", 0.0, 0.8333, 0.1281], ["C", 0.0, 0.3333, 0.1281], ["Si", 0.1667, 0.6667, 0.1708], ["Si", 0.3333, 0.0, 0.1708], ["Si", 0.1667, 0.1667, 0.1708], ["Si", 0.3333, 0.5, 0.1708], ["Si", 0.5, 0.8333, 0.1708], ["Si", 0.5, 0.3333, 0.1708], ["Si", 0.6667, 0.6667, 0.1708], ["Si", 0.8333, 0.0, 0.1708], ["Si", 0.6667, 0.1667, 0.1708], ["Si", 0.8333, 0.5, 0.1708], ["Si", 0.0, 0.8333, 0.1708], ["Si", 0.0, 0.3333, 0.1708], ["C", 1.0, 0.5, 0.1848], ["C", 0.1667, 0.8333, 0.1848], ["C", 0.0, 0.0, 0.1848], ["C", 0.1667, 0.3333, 0.1848], ["C", 0.3333, 0.6667, 0.1848], ["C", 0.3333, 0.1667, 0.1848], ["C", 0.5, 0.5, 0.1848], ["C", 0.6667, 0.8333, 0.1848], ["C", 0.5, 1.0, 0.1848], ["C", 0.6667, 0.3333, 0.1848], ["C", 0.8333, 0.6667, 0.1848], ["C", 0.8333, 0.1667, 0.1848], ["Si", 1.0, 0.5, 0.2277], ["Si", 0.1667, 0.8333, 0.2277], ["Si", 0.0, 0.0, 0.2277], ["Si", 0.1667, 0.3333, 0.2277], ["Si", 0.3333, 0.6667, 0.2277], ["Si", 0.3333, 0.1667, 0.2277], ["Si", 0.5, 0.5, 0.2277], ["Si", 0.6667, 0.8333, 0.2277], ["Si", 0.5, 1.0, 0.2277], ["Si", 0.6667, 0.3333, 0.2277], ["Si", 0.8333, 0.6667, 0.2277], ["Si", 0.8333, 0.1667, 0.2277], ["C", 0.1667, 0.6667, 0.2419], ["C", 0.3333, 0.0, 0.2419], ["C", 0.1667, 0.1667, 0.2419], ["C", 0.3333, 0.5, 0.2419], ["C", 0.5, 0.8333, 0.2419], ["C", 0.5, 0.3333, 0.2419], ["C", 0.6667, 0.6667, 0.2419], ["C", 0.8333, 0.0, 0.2419], ["C", 0.6667, 0.1667, 0.2419], ["C", 0.8333, 0.5, 0.2419], ["C", 0.0, 0.8333, 0.2419], ["C", 0.0, 0.3333, 0.2419], ["H", 0.1667, 0.6667, 0.2661], ["H", 0.3333, 0.0, 0.2661], ["H", 0.1667, 0.1667, 0.2661], ["H", 0.3333, 0.5, 0.2661], ["H", 0.5, 0.8333, 0.2661], ["H", 0.5, 0.3333, 0.2661], ["H", 0.6667, 0.6667, 0.2661], ["H", 0.8333, 0.0, 0.2661], ["H", 0.6667, 0.1667, 0.2661], ["H", 0.8333, 0.5, 0.2661], ["H", 0.0, 0.8333, 0.2661], ["H", 0.0, 0.3333, 0.2661], ["Zr", 0.1187, 0.6544, 0.9295], ["O", 0.8292, 0.5134, 0.7796], ["O", 0.697, 0.8492, 0.8496], ["Zr", 0.7632, 0.715, 0.8638], ["O", 0.269, 0.6075, 0.7154], ["Zr", 0.0455, 0.4288, 0.8764], ["Tm", 0.8032, 0.8374, 0.9343], ["O", 0.2114, 0.8493, 0.9027], ["O", 0.6708, 0.3373, 0.963], ["O", 0.7394, 0.9828, 0.9119], ["O", 0.5969, 0.2612, 0.9063], ["O", 0.3431, 0.1889, 0.6567], ["O", 0.4982, 0.5098, 0.6564], ["Zr", 0.842, 0.8227, 0.6822], ["O", 0.0306, 0.2298, 0.9051], ["O", 0.5531, 0.2959, 0.7933], ["Zr", 0.6417, 0.5055, 0.8021], ["O", 0.9752, 0.3129, 0.7109], ["Tm", 0.6415, 0.2582, 0.8587], ["O", 0.157, 0.8226, 0.6556], ["Tm", 0.1519, 0.966, 0.8708], ["O", 0.9803, 0.5654, 0.7175], ["O", 0.0712, 0.3374, 0.7823], ["O", 0.8289, 0.6673, 0.6554], ["O", 0.0094, 0.52, 0.964], ["Tm", 0.3682, 0.0729, 0.8086], ["O", 0.64, 0.4769, 0.8521], ["O", 0.7011, 0.6397, 0.9071], ["O", 0.9282, 0.8815, 0.8866], ["O", 0.9929, 0.0005, 0.9619], ["Zr", 0.1595, 0.6858, 0.6864], ["Zr", 0.4784, 0.3319, 0.6875], ["O", 0.5091, 0.4917, 0.9637], ["O", 0.4359, 0.4256, 0.9069], ["O", 0.6726, 0.1591, 0.7145], ["O", 0.8168, 0.9844, 0.7083], ["O", 0.0114, 0.8043, 0.7698], ["O", 0.182, 0.655, 0.7745], ["Tm", 0.3287, 0.0165, 0.9353], ["Tm", 0.0376, 0.6563, 0.8057], ["O", 0.2228, 0.1128, 0.9084], ["Tm", 0.6527, 0.9476, 0.8125], ["O", 0.6581, 0.8305, 0.6573], ["Tm", 0.7077, 0.1486, 0.9316], ["Zr", 0.6263, 0.4503, 0.931], ["O", 0.0292, 0.0714, 0.8375], ["O", 0.3991, 0.0118, 0.7655], ["O", 0.5605, 0.0698, 0.8299], ["Zr", 0.6944, 0.8344, 0.7465], ["O", 0.4024, 0.1827, 0.7198], ["Tm", 0.1827, 0.2855, 0.809], ["Tm", 0.8786, 0.0662, 0.8743], ["O", 0.317, 0.6804, 0.9633], ["Zr", 0.9954, 0.9326, 0.8009], ["O", 0.9847, 0.0033, 0.6563], ["Tm", 0.1908, 0.0004, 0.7361], ["Tm", 0.8281, 0.3707, 0.69], ["Zr", 0.6467, 0.0058, 0.6865], ["O", 0.8226, 0.1651, 0.6582], ["Tm", 0.357, 0.8042, 0.7488], ["O", 0.5327, 0.8306, 0.7158], ["O", 0.2191, 0.5603, 0.9071], ["O", 0.8562, 0.1798, 0.964], ["O", 0.1891, 0.1019, 0.7856], ["O", 0.6712, 0.69, 0.7107], ["O", 0.5429, 0.827, 0.7755], ["O", 0.4281, 0.4464, 0.8166], ["O", 0.4006, 0.4419, 0.7104], ["O", 0.041, 0.5263, 0.841], ["Zr", 0.1272, 0.1808, 0.9363], ["O", 0.2444, 0.8509, 0.7147], ["O", 0.3729, 0.1815, 0.853], ["O", 0.8112, 0.6553, 0.9612], ["O", 0.6844, 0.6518, 0.7678], ["O", 0.9989, 0.5083, 0.657], ["O", 0.8287, 0.2417, 0.8698], ["O", 0.5051, 0.9971, 0.6563], ["O", 0.6541, 0.3383, 0.6576], ["Zr", 0.8412, 0.6229, 0.7399], ["O", 0.683, 0.4248, 0.7187], ["O", 0.1576, 0.3249, 0.6571], ["O", 0.5125, 0.0235, 0.9606], ["O", 0.3243, 0.6663, 0.6577], ["O", 0.1714, 0.8374, 0.9623], ["O", 0.1985, 0.3631, 0.9628], ["O", 0.9569, 0.5258, 0.9027], ["O", 0.1241, 0.1366, 0.7181], ["Tm", 0.5705, 0.2228, 0.7474], ["O", 0.8274, 0.9573, 0.7828], ["Zr", 0.4501, 0.6216, 0.6912], ["Zr", 0.3954, 0.3753, 0.8618], ["Zr", 0.0254, 0.1828, 0.6893], ["O", 0.207, 0.3688, 0.8565], ["O", 0.3147, 0.1724, 0.9634], ["O", 0.6383, 0.8051, 0.9637], ["Tm", 0.0917, 0.4631, 0.7461], ["Tm", 0.3727, 0.5527, 0.9369], ["O", 0.9584, 0.8144, 0.7156], ["O", 0.8535, 0.713, 0.8242], ["O", 0.1578, 0.8872, 0.826]]}, "structure_after_r2scan": {"lattice_angstrom": [[9.228, 5.328, 0.0], [-9.228, 5.328, 0.0], [0.0, 0.0, 44.24]], "sites_fractional": [["Si", 0.999, 0.4995, 0.6197], ["Si", 0.1641, 0.8313, 0.6195], ["Si", 0.9977, 0.9987, 0.6187], ["Si", 0.1643, 0.3304, 0.6203], ["Si", 0.3305, 0.6648, 0.6195], ["Si", 0.3327, 0.1673, 0.6202], ["Si", 0.4984, 0.4992, 0.6189], ["Si", 0.6633, 0.8302, 0.6191], ["Si", 0.4975, 0.9978, 0.6197], ["Si", 0.6624, 0.3323, 0.6203], ["Si", 0.8317, 0.663, 0.6182], ["Si", 0.8302, 0.1655, 0.6201], ["C", 0.1653, 0.6652, 0.6052], ["C", 0.3317, 0.9994, 0.6061], ["C", 0.1651, 0.1648, 0.6056], ["C", 0.3308, 0.4983, 0.6058], ["C", 0.4975, 0.831, 0.6055], ["C", 0.4986, 0.3332, 0.6052], ["C", 0.6652, 0.6655, 0.605], ["C", 0.8302, 0.999, 0.6056], ["C", 0.6645, 0.1662, 0.606], ["C", 0.8313, 0.4967, 0.6054], ["C", 0.9983, 0.8324, 0.6051], ["C", 0.9977, 0.3316, 0.6061], ["Si", 0.1665, 0.6662, 0.5626], ["Si", 0.333, 0.0, 0.563], ["Si", 0.1665, 0.1663, 0.5628], ["Si", 0.3326, 0.4995, 0.5628], ["Si", 0.4994, 0.8327, 0.5627], ["Si", 0.4999, 0.3332, 0.5627], ["Si", 0.6663, 0.6665, 0.5624], ["Si", 0.8326, 0.9999, 0.5627], ["Si", 0.6664, 0.1668, 0.563], ["Si", 0.8328, 0.499, 0.5627], ["Si", 0.0, 0.8334, 0.5625], ["Si", 0.9994, 0.3329, 0.563], ["C", 0.1667, 0.5, 0.5484], ["C", 0.3333, 0.8333, 0.5484], ["C", 0.1667, 1.0, 0.5484], ["C", 0.3333, 0.3333, 0.5484], ["C", 0.5, 0.6667, 0.5484], ["C", 0.5, 0.1667, 0.5484], ["C", 0.6667, 0.5, 0.5484], ["C", 0.8333, 0.8333, 0.5484], ["C", 0.6667, 1.0, 0.5484], ["C", 0.8333, 0.3333, 0.5484], ["C", 0.0, 0.6667, 0.5484], ["C", 0.0, 0.1667, 0.5484], ["Si", 0.1667, 0.5, 0.5056], ["Si", 0.3333, 0.8333, 0.5056], ["Si", 0.1667, 1.0, 0.5056], ["Si", 0.3333, 0.3333, 0.5056], ["Si", 0.5, 0.6667, 0.5056], ["Si", 0.5, 0.1667, 0.5056], ["Si", 0.6667, 0.5, 0.5056], ["Si", 0.8333, 0.8333, 0.5056], ["Si", 0.6667, 1.0, 0.5056], ["Si", 0.8333, 0.3333, 0.5056], ["Si", 0.0, 0.6667, 0.5056], ["Si", 0.0, 0.1667, 0.5056], ["C", 0.1667, 0.6667, 0.4914], ["C", 0.3333, 0.0, 0.4914], ["C", 0.1667, 0.1667, 0.4914], ["C", 0.3333, 0.5, 0.4914], ["C", 0.5, 0.8333, 0.4914], ["C", 0.5, 0.3333, 0.4914], ["C", 0.6667, 0.6667, 0.4914], ["C", 0.8333, 0.0, 0.4914], ["C", 0.6667, 0.1667, 0.4914], ["C", 0.8333, 0.5, 0.4914], ["C", 0.0, 0.8333, 0.4914], ["C", 0.0, 0.3333, 0.4914], ["Si", 0.1667, 0.6667, 0.4487], ["Si", 0.3333, 0.0, 0.4487], ["Si", 0.1667, 0.1667, 0.4487], ["Si", 0.3333, 0.5, 0.4487], ["Si", 0.5, 0.8333, 0.4487], ["Si", 0.5, 0.3333, 0.4487], ["Si", 0.6667, 0.6667, 0.4487], ["Si", 0.8333, 0.0, 0.4487], ["Si", 0.6667, 0.1667, 0.4487], ["Si", 0.8333, 0.5, 0.4487], ["Si", 0.0, 0.8333, 0.4487], ["Si", 0.0, 0.3333, 0.4487], ["C", 1.0, 0.5, 0.4346], ["C", 0.1667, 0.8333, 0.4346], ["C", 0.0, 0.0, 0.4346], ["C", 0.1667, 0.3333, 0.4346], ["C", 0.3333, 0.6667, 0.4346], ["C", 0.3333, 0.1667, 0.4346], ["C", 0.5, 0.5, 0.4346], ["C", 0.6667, 0.8333, 0.4346], ["C", 0.5, 1.0, 0.4346], ["C", 0.6667, 0.3333, 0.4346], ["C", 0.8333, 0.6667, 0.4346], ["C", 0.8333, 0.1667, 0.4346], ["Si", 1.0, 0.5, 0.3918], ["Si", 0.1667, 0.8333, 0.3918], ["Si", 0.0, 0.0, 0.3918], ["Si", 0.1667, 0.3333, 0.3918], ["Si", 0.3333, 0.6667, 0.3918], ["Si", 0.3333, 0.1667, 0.3918], ["Si", 0.5, 0.5, 0.3918], ["Si", 0.6667, 0.8333, 0.3918], ["Si", 0.5, 1.0, 0.3918], ["Si", 0.6667, 0.3333, 0.3918], ["Si", 0.8333, 0.6667, 0.3918], ["Si", 0.8333, 0.1667, 0.3918], ["C", 0.1667, 0.6667, 0.3775], ["C", 0.3333, 0.0, 0.3775], ["C", 0.1667, 0.1667, 0.3775], ["C", 0.3333, 0.5, 0.3775], ["C", 0.5, 0.8333, 0.3775], ["C", 0.5, 0.3333, 0.3775], ["C", 0.6667, 0.6667, 0.3775], ["C", 0.8333, 0.0, 0.3775], ["C", 0.6667, 0.1667, 0.3775], ["C", 0.8333, 0.5, 0.3775], ["C", 0.0, 0.8333, 0.3775], ["C", 0.0, 0.3333, 0.3775], ["H", 0.1667, 0.6667, 0.3533], ["H", 0.3333, 0.0, 0.3533], ["H", 0.1667, 0.1667, 0.3533], ["H", 0.3333, 0.5, 0.3533], ["H", 0.5, 0.8333, 0.3533], ["H", 0.5, 0.3333, 0.3533], ["H", 0.6667, 0.6667, 0.3533], ["H", 0.8333, 0.0, 0.3533], ["H", 0.6667, 0.1667, 0.3533], ["H", 0.8333, 0.5, 0.3533], ["H", 0.0, 0.8333, 0.3533], ["H", 0.0, 0.3333, 0.3533], ["Si", 0.0021, 0.5024, 0.0002], ["Si", 0.1681, 0.8324, 0.9996], ["Si", 0.0014, 0.0025, 0.9994], ["Si", 0.1733, 0.3416, 0.0004], ["Si", 0.3316, 0.67, 1.0], ["Si", 0.3333, 0.1688, 0.0005], ["Si", 0.5036, 0.4988, 0.0015], ["Si", 0.6594, 0.8257, 0.9994], ["Si", 0.5069, 0.0046, 0.9985], ["Si", 0.6695, 0.3335, 0.0007], ["Si", 0.8307, 0.6625, 0.9981], ["Si", 0.8399, 0.1704, 0.0003], ["C", 0.1673, 0.6684, 0.0149], ["C", 0.3363, 0.0016, 0.0129], ["C", 0.1667, 0.1691, 0.014], ["C", 0.3389, 0.5057, 0.0143], ["C", 0.4996, 0.8357, 0.0135], ["C", 0.5012, 0.332, 0.0147], ["C", 0.6682, 0.6658, 0.0146], ["C", 0.8316, 0.9967, 0.0129], ["C", 0.6706, 0.168, 0.0141], ["C", 0.8343, 0.5006, 0.014], ["C", 0.9999, 0.8332, 0.0122], ["C", 0.0048, 0.3369, 0.0144], ["Si", 0.1668, 0.667, 0.0571], ["Si", 0.3342, 0.0, 0.0564], ["Si", 0.1661, 0.1669, 0.0569], ["Si", 0.3343, 0.5014, 0.057], ["Si", 0.4998, 0.834, 0.0565], ["Si", 0.5002, 0.3329, 0.0572], ["Si", 0.6672, 0.6665, 0.0569], ["Si", 0.8327, 0.9988, 0.0563], ["Si", 0.6671, 0.1666, 0.0568], ["Si", 0.8334, 0.5003, 0.0567], ["Si", 0.9994, 0.8328, 0.0561], ["Si", 0.001, 0.3341, 0.0569], ["C", 0.1667, 0.5, 0.071], ["C", 0.3333, 0.8333, 0.071], ["C", 0.1667, 1.0, 0.071], ["C", 0.3333, 0.3333, 0.071], ["C", 0.5, 0.6667, 0.071], ["C", 0.5, 0.1667, 0.071], ["C", 0.6667, 0.5, 0.071], ["C", 0.8333, 0.8333, 0.071], ["C", 0.6667, 1.0, 0.071], ["C", 0.8333, 0.3333, 0.071], ["C", 0.0, 0.6667, 0.071], ["C", 0.0, 0.1667, 0.071], ["Si", 0.1667, 0.5, 0.1138], ["Si", 0.3333, 0.8333, 0.1138], ["Si", 0.1667, 1.0, 0.1138], ["Si", 0.3333, 0.3333, 0.1138], ["Si", 0.5, 0.6667, 0.1138], ["Si", 0.5, 0.1667, 0.1138], ["Si", 0.6667, 0.5, 0.1138], ["Si", 0.8333, 0.8333, 0.1138], ["Si", 0.6667, 1.0, 0.1138], ["Si", 0.8333, 0.3333, 0.1138], ["Si", 0.0, 0.6667, 0.1138], ["Si", 0.0, 0.1667, 0.1138], ["C", 0.1667, 0.6667, 0.1281], ["C", 0.3333, 0.0, 0.1281], ["C", 0.1667, 0.1667, 0.1281], ["C", 0.3333, 0.5, 0.1281], ["C", 0.5, 0.8333, 0.1281], ["C", 0.5, 0.3333, 0.1281], ["C", 0.6667, 0.6667, 0.1281], ["C", 0.8333, 0.0, 0.1281], ["C", 0.6667, 0.1667, 0.1281], ["C", 0.8333, 0.5, 0.1281], ["C", 0.0, 0.8333, 0.1281], ["C", 0.0, 0.3333, 0.1281], ["Si", 0.1667, 0.6667, 0.1708], ["Si", 0.3333, 0.0, 0.1708], ["Si", 0.1667, 0.1667, 0.1708], ["Si", 0.3333, 0.5, 0.1708], ["Si", 0.5, 0.8333, 0.1708], ["Si", 0.5, 0.3333, 0.1708], ["Si", 0.6667, 0.6667, 0.1708], ["Si", 0.8333, 0.0, 0.1708], ["Si", 0.6667, 0.1667, 0.1708], ["Si", 0.8333, 0.5, 0.1708], ["Si", 0.0, 0.8333, 0.1708], ["Si", 0.0, 0.3333, 0.1708], ["C", 1.0, 0.5, 0.1848], ["C", 0.1667, 0.8333, 0.1848], ["C", 0.0, 0.0, 0.1848], ["C", 0.1667, 0.3333, 0.1848], ["C", 0.3333, 0.6667, 0.1848], ["C", 0.3333, 0.1667, 0.1848], ["C", 0.5, 0.5, 0.1848], ["C", 0.6667, 0.8333, 0.1848], ["C", 0.5, 1.0, 0.1848], ["C", 0.6667, 0.3333, 0.1848], ["C", 0.8333, 0.6667, 0.1848], ["C", 0.8333, 0.1667, 0.1848], ["Si", 1.0, 0.5, 0.2277], ["Si", 0.1667, 0.8333, 0.2277], ["Si", 0.0, 0.0, 0.2277], ["Si", 0.1667, 0.3333, 0.2277], ["Si", 0.3333, 0.6667, 0.2277], ["Si", 0.3333, 0.1667, 0.2277], ["Si", 0.5, 0.5, 0.2277], ["Si", 0.6667, 0.8333, 0.2277], ["Si", 0.5, 1.0, 0.2277], ["Si", 0.6667, 0.3333, 0.2277], ["Si", 0.8333, 0.6667, 0.2277], ["Si", 0.8333, 0.1667, 0.2277], ["C", 0.1667, 0.6667, 0.2419], ["C", 0.3333, 0.0, 0.2419], ["C", 0.1667, 0.1667, 0.2419], ["C", 0.3333, 0.5, 0.2419], ["C", 0.5, 0.8333, 0.2419], ["C", 0.5, 0.3333, 0.2419], ["C", 0.6667, 0.6667, 0.2419], ["C", 0.8333, 0.0, 0.2419], ["C", 0.6667, 0.1667, 0.2419], ["C", 0.8333, 0.5, 0.2419], ["C", 0.0, 0.8333, 0.2419], ["C", 0.0, 0.3333, 0.2419], ["H", 0.1667, 0.6667, 0.2661], ["H", 0.3333, 0.0, 0.2661], ["H", 0.1667, 0.1667, 0.2661], ["H", 0.3333, 0.5, 0.2661], ["H", 0.5, 0.8333, 0.2661], ["H", 0.5, 0.3333, 0.2661], ["H", 0.6667, 0.6667, 0.2661], ["H", 0.8333, 0.0, 0.2661], ["H", 0.6667, 0.1667, 0.2661], ["H", 0.8333, 0.5, 0.2661], ["H", 0.0, 0.8333, 0.2661], ["H", 0.0, 0.3333, 0.2661], ["Zr", 0.1392, 0.6452, 0.9308], ["O", 0.8411, 0.4992, 0.7815], ["O", 0.7043, 0.8375, 0.8498], ["Zr", 0.7618, 0.7009, 0.8655], ["O", 0.2733, 0.5992, 0.7151], ["Zr", 0.0644, 0.4188, 0.8781], ["Tm", 0.816, 0.8369, 0.9352], ["O", 0.2243, 0.837, 0.9032], ["O", 0.666, 0.3322, 0.9634], ["O", 0.7471, 0.9757, 0.9119], ["O", 0.6025, 0.2559, 0.9056], ["O", 0.3432, 0.1832, 0.6569], ["O", 0.4992, 0.5021, 0.6562], ["Zr", 0.8424, 0.8134, 0.6822], ["O", 0.0412, 0.2214, 0.9047], ["O", 0.5684, 0.2826, 0.7963], ["Zr", 0.6514, 0.4953, 0.8036], ["O", 0.9786, 0.3019, 0.7111], ["Tm", 0.6522, 0.2474, 0.8575], ["O", 0.1567, 0.8174, 0.6561], ["Tm", 0.1556, 0.9471, 0.8715], ["O", 0.989, 0.5568, 0.7177], ["O", 0.0815, 0.3169, 0.7818], ["O", 0.831, 0.6628, 0.6551], ["O", 0.0109, 0.5153, 0.964], ["Tm", 0.3765, 0.0539, 0.8095], ["O", 0.6477, 0.4655, 0.8546], ["O", 0.664, 0.6364, 0.9086], ["O", 0.929, 0.8576, 0.8887], ["O", 0.0066, 0.012, 0.961], ["Zr", 0.1644, 0.6792, 0.6857], ["Zr", 0.4797, 0.3225, 0.6874], ["O", 0.509, 0.4884, 0.964], ["O", 0.4199, 0.397, 0.9102], ["O", 0.6779, 0.1517, 0.7144], ["O", 0.82, 0.977, 0.708], ["O", 0.0249, 0.789, 0.7711], ["O", 0.1927, 0.6387, 0.7751], ["Tm", 0.3347, 0.0082, 0.9356], ["Tm", 0.0505, 0.6412, 0.807], ["O", 0.2304, 0.0982, 0.9075], ["Tm", 0.6616, 0.9318, 0.8116], ["O", 0.6621, 0.8264, 0.6572], ["Tm", 0.7142, 0.1434, 0.9304], ["Zr", 0.6185, 0.4363, 0.9318], ["O", 0.0385, 0.0503, 0.8388], ["O", 0.4102, 0.0025, 0.7655], ["O", 0.5693, 0.0532, 0.83], ["Zr", 0.704, 0.8206, 0.7449], ["O", 0.4106, 0.1769, 0.7208], ["Tm", 0.1964, 0.27, 0.8093], ["Tm", 0.8882, 0.0577, 0.8746], ["O", 0.3222, 0.67, 0.9626], ["Zr", 0.0005, 0.913, 0.8018], ["O", 0.9843, 0.9945, 0.6563], ["Tm", 0.1991, 0.9954, 0.737], ["Tm", 0.8322, 0.3619, 0.6899], ["Zr", 0.6477, 0.9971, 0.6862], ["O", 0.8247, 0.1615, 0.6583], ["Tm", 0.3637, 0.7932, 0.7485], ["O", 0.5364, 0.8234, 0.7153], ["O", 0.2462, 0.5593, 0.9066], ["O", 0.853, 0.1787, 0.9641], ["O", 0.1972, 0.0842, 0.7862], ["O", 0.6634, 0.6783, 0.7091], ["O", 0.5525, 0.8131, 0.7744], ["O", 0.4414, 0.4337, 0.8179], ["O", 0.4001, 0.4309, 0.71], ["O", 0.0537, 0.5066, 0.8414], ["Zr", 0.158, 0.1946, 0.9357], ["O", 0.2429, 0.8392, 0.7155], ["O", 0.3793, 0.164, 0.8529], ["O", 0.8135, 0.6537, 0.9608], ["O", 0.692, 0.6347, 0.7679], ["O", 0.0009, 0.5045, 0.657], ["O", 0.836, 0.2289, 0.8701], ["O", 0.5072, 0.9931, 0.6565], ["O", 0.6565, 0.3341, 0.6577], ["Zr", 0.8542, 0.6091, 0.742], ["O", 0.6928, 0.4174, 0.7199], ["O", 0.1579, 0.3203, 0.657], ["O", 0.5198, 0.0191, 0.9605], ["O", 0.3272, 0.663, 0.6574], ["O", 0.1768, 0.8308, 0.9622], ["O", 0.1988, 0.3584, 0.9635], ["O", 0.978, 0.5147, 0.9034], ["O", 0.1305, 0.126, 0.7165], ["Tm", 0.581, 0.2161, 0.7482], ["O", 0.837, 0.9399, 0.7829], ["Zr", 0.4513, 0.612, 0.6906], ["Zr", 0.4024, 0.3553, 0.864], ["Zr", 0.0287, 0.1737, 0.6885], ["O", 0.2188, 0.351, 0.8567], ["O", 0.3235, 0.1694, 0.9633], ["O", 0.6353, 0.7955, 0.9627], ["Tm", 0.1018, 0.4483, 0.7461], ["Tm", 0.4335, 0.5981, 0.9336], ["O", 0.9418, 0.8052, 0.7195], ["O", 0.8579, 0.6994, 0.8258], ["O", 0.1682, 0.8689, 0.8267]]}, "definitions": "The barrier for holes is the channel's valence edge less the insulator's, and that for electrons is the insulator's conduction edge less the channel's. By our own rule, the glass's valence edge passes over one filled level for every 20 anions, which in oxides usually puts it 0.2 to 0.7 eV under the highest, and with nitrogen can put it further. Its conduction edge passes over up to as many empty levels that are spread over fewer than ten atoms.", "run_times": ["r²SCAN and HSE06 on the channel's crystal in our DFT code (8 atoms): 8 s on 16 vCPUs (Intel Xeon).", "melt, quench and vibrations of the glass with PET-MAD, 6 runs (99 atoms): 1,670 to 2,918 s each on 4 vCPUs (AMD EPYC).", "r²SCAN relaxation of the glass in our DFT code, 6 runs (99 atoms): 183 to 758 s each on 16 vCPUs (Intel Xeon).", "levels of the glass in our DFT code, once with HSE06 and twice with dielectric-dependent PBE0, 6 runs (99 atoms): 247 to 426 s each on 16 vCPUs (Intel Xeon).", "melt and quench of the insulator on the channel with PET-MAD, 10 runs (268 atoms): 1,160 to 2,549 s each on 16 vCPUs (AMD EPYC).", "r²SCAN relaxation of the stack in our DFT code, 10 runs (364 atoms): 274 to 858 s each on 16 vCPUs (Intel Xeon)."]}